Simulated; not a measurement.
{"formula": "YVO4", "space_group": "Cmcm", "property": "elastic stiffness", "method": {"name": "r²SCAN, from the stresses under strains of about 1% with the atoms relaxed, at 0 K", "program": "dft", "known_error": "In our tests of r²SCAN on semiconductors and insulators without moments, the bulk modulus was typically 6% from the measured one (167 crystals), and the shear modulus 4%, mostly too high (57)."}, "notes": ["The constants are the independent ones, in Voigt's notation, with x along a and y in the plane of a and b.", "The first three moduli are a polycrystal's, as Hill's means of Reuss's and Voigt's bounds, and they give the sound speeds and the Debye temperature. The hydrostatic bulk modulus is a single crystal's, in the limit of zero pressure. The minimum conductivity is Cahill's estimate of what vibrations alone would carry in the same solid fully disordered, at high temperature, and isn't the crystal's.", "An elastically stable crystal can still have unstable vibrations.", "The remaining notes are on the crystal's structure and ground state.", "In our tests on thirteen oxides of pentavalent V, the gap in r²SCAN was from 13% narrower than the measured one to 30% wider, and more often wider."], "values": {"bulk_modulus_GPa": 71.8, "shear_modulus_GPa": 36.2, "young_modulus_GPa": 93.0, "poisson_ratio": 0.28, "elastically_stable": true, "elastic_constants_GPa": {"C11": 178, "C12": 44.8, "C13": 78.0, "C22": 72.4, "C23": 39.3, "C33": 147, "C44": 42.4, "C55": 58.5, "C66": 18.9}, "density_g_per_cm3": 3.78, "hydrostatic_bulk_modulus_GPa": 63.5, "bulk_modulus_bounds_GPa": [63.5, 80.2], "shear_modulus_bounds_GPa": [32.8, 39.6], "universal_anisotropy_index": 1.3, "bulk_over_shear_modulus": 1.98, "young_moduli_along_x_y_z_GPa": [127, 57.7, 106], "linear_compressibilities_along_x_y_z_per_TPa": [1.46, 11.3, 3.02], "longitudinal_sound_speed_km_per_s": 5.63, "transverse_sound_speed_km_per_s": 3.09, "mean_sound_speed_km_per_s": 3.45, "debye_temperature_K": 417, "minimum_lattice_thermal_conductivity_W_per_m_K": 1.1}, "measured": ["Measured on YVO4 (I41/amd): Poisson's ratio 0.33 (single crystal, Nd-doped).", "Measured on YVO4 (I41/amd): Young's modulus 133 GPa.", "Measured on YVO4 (I41/amd): bulk modulus 138 GPa.", "Measured on YVO4 (I41/amd): bulk modulus 130 GPa (powder, high-pressure X-ray diffraction in nitrogen).", "Measured on YVO4 (zircon, I41/amd): density 4.25 g/cm³ (calculated from X-ray cell).", "Measured on YVO4 (I41/amd): density 4.22 g/cm³ (298 K).", "Measured on YVO4 (zircon type, I41/amd): density 4.25 g/cm³ (synthetic)."], "structure": {"cell": {"a": 5.781, "b": 8.639, "c": 7.165}, "sites": [["Y", "4a", 0, 0, 0], ["V", "4c", 0, 0.3648, 0.25], ["O", "8f", 0, 0.2555, 0.0582], ["O", "8g", 0.2452, 0.9757, 0.25]], "relaxed_in": "r²SCAN", "starting_structure": "a calculated one from the Open Quantum Materials Database"}, "ground_state": {"method": "r²SCAN", "program": "dft", "energy_above_hull_meV_per_atom": 97, "magnetic_order": "none"}, "notes_on_the_results": {"notes": ["The remaining notes are on the crystal's structure and ground state.", "The crystal lies 97 meV per atom above another structure of this formula, a measured one (COD 9009764) in space group I4_1/amd."]}, "run_times": {"this_property": ["r²SCAN relaxation in a fixed cell for the elastic constants, 6 runs (12 atoms, 100 k-points, 5 steps): 11 to 13 s each on 16 vCPUs (AMD EPYC), summing to 69 s.", "r²SCAN relaxation in a fixed cell for the elastic constants (12 atoms, 100 k-points, 1 step): 6 s on 4 vCPUs (AMD EPYC).", "Together these used 19 vCPU-minutes."]}}